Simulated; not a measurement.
{"formula": "Ba2NiTeO6", "space_group": "R-3m", "property": "lattice thermal conductivity", "of": {"temperature_K": 300}, "method": {"name": "harmonic phonons by finite displacements in r²SCAN+U", "program": "Our DFT code for the forces and phonopy 4.13 for the interpolation, with our own scripts for the force constants and sums", "known_error": "In our tests of r²SCAN, 11 of 136 crystals with a measured structure had an imaginary mode, and in 7 crystals whose lowest mode was at 20i to 73i cm⁻¹, VASP's lay within 9 cm⁻¹ of it."}, "notes": ["Its magnetic state has less symmetry than its space group, as has any distortion that comes with it, which can split modes, and where it makes two kinds of one named point, the softer is listed.", "The values leave out spin–orbit coupling.", "The remaining notes are on the crystal's structure and ground state.", "In our tests on oxides of divalent Mn or Ni, the gap in r²SCAN with a U was mostly too narrow, by up to 1.8 eV.", "r²SCAN+U can choose the wrong magnetic order, or give one to a crystal that really has none."], "caution": "Some of these results are doubtful; see the notes after them.", "structure": {"cell": {"a": 5.815, "c": 28.67}, "sites": [["Ba", "6c", 0, 0, 0.126], ["Ba", "6c", 0, 0, 0.2841], ["Ni", "6c", 0, 0, 0.4062], ["Te", "3a", 0, 0, 0], ["Te", "3b", 0, 0, 0.5], ["O", "18h", 0.1524, 0.8476, 0.4591], ["O", "18h", 0.1557, 0.8443, 0.0391]], "relaxed_in": "r²SCAN+U (U = 2.4 eV on Ni)", "starting_structure": "a measured one from the Crystallography Open Database"}, "values": {"conductivity_W_per_m_K": null}, "ground_state": {"method": "r²SCAN+U", "program": "our DFT code", "energy_above_hull_meV_per_atom": 0, "magnetic_order": "antiferromagnetic"}, "notes_on_the_results": {"notes": ["No conductivity was calculated, since the Boltzmann equation needs every phonon to be real.", "There are imaginary modes at 2 of the 6 wavevectors that were calculated. The lowest calculated mode is 22i cm⁻¹ at Γ. It has 81% of its kinetic energy on O and 13% on Ba. O moves furthest. So the crystal would probably distort at 0 K, unless zero-point motion prevents it. Heat can make such a structure stable, which harmonic phonons can't show."]}, "run_times": {"this_property": ["Our DFT code, r²SCAN+U single point, 161 runs (spin-polarised): from 27 s (40 atoms, 36 k-points) to 5.3 min (80 atoms, 18 k-points) on 16 vCPUs, summing to 2.8 h.", "Our DFT code, PBEsol+U single point (40 atoms, 16 k-points, spin-polarised): 28 s on 4 vCPUs (AMD EPYC).", "Our DFT code, PBEsol+U single point (40 atoms, 80 k-points, spin-polarised): 24 s on 16 vCPUs (AMD EPYC).", "Our DFT code, PBEsol+U relaxation (40 atoms, 16 k-points, spin-polarised, 10 steps): 22 s on 16 vCPUs (AMD EPYC).", "Our DFT code, PBEsol+U single point with band energies, 2 runs (40 atoms, 80 k-points, spin-polarised): 34 s (bands at 12 k-points) and 54 s (bands at 53 k-points) on 16 vCPUs (AMD EPYC).", "Our DFT code, PBEsol+U DFPT permittivity and Born charges with their ground state (40 atoms, 36 k-points, 48-point k-mesh for the field's response in a reduced basis, spin-polarised): 12 min on 32 vCPUs (AMD EPYC).", "phonopy, phonon spectrum and thermal properties from given force constants (20 atoms): 29 s on 4 vCPUs (Intel Xeon).", "phonopy, phonon density of states from given force constants (20 atoms): 12 s on 4 vCPUs (Intel Xeon).", "Together these used 53 vCPU-hours."]}}